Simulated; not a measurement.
{"formula": "BaIrOsO6", "space_group": "Imma", "property": "magnetic ground state among collinear orders", "method": {"name": "r²SCAN", "program": "The DFT code, and the DFT code for spin–orbit coupling, in r²SCAN's locally collinear form", "known_error": "On oxides and halides that come out as metals without a U in our tests, it told rightly whether a magnet has a net moment or is an antiferromagnet in 25 of 44, and gave moments to 32 of 38 that have no magnetic order. Its competing phases and elements may have used any of our builds. Put on one zero, their energies agreed within 0.13 meV per atom in nine of ten, but about one magnetic run in fifty ended in another state."}, "notes": ["The moments are spins alone, and a site's is that within a sphere whose radius is about 0.4 of its atom's shortest bond. That holds only a third to three quarters of a 4d or 5d ion's spin.", "A label such as O3 counts that element's sites, in the structure's order.", "The values with spin–orbit coupling rest on a further run, with no atom moved and the spins started along c. All the others leave it out.", "Without a U, r²SCAN can turn an insulating oxide or halide with moments into a metal.", "The magnetic orders were compared without spin–orbit coupling, which is strong on Ir and Os, and can change which is lowest.", "r²SCAN can give a metal moments that are too large, or that the real one lacks, and can choose the wrong order."], "caution": "Some of these results are doubtful; see the notes after them.", "structure": {"cell": {"a": 6.941, "b": 7.201, "c": 9.983}, "sites": [["Ba", "4e", 0, 0.25, 0.6284], ["Ir", "4c", 0.25, 0.25, 0.25], ["Os", "4a", 0, 0, 0], ["O", "4e", 0, 0.25, 0.3373], ["O", "4e", 0, 0.25, 0.9522], ["O", "16j", 0.1966, 0.0341, 0.1311]], "relaxed_in": "r²SCAN", "starting_structure": "a calculated one from the Alexandria database"}, "values": {"magnetic_order": "antiferromagnetic", "net_moment_μB_per_formula_unit": 0.0, "site_moments_μB": {"Ir": [0.35, -0.35], "Os": [0.62, -0.62], "O3": [0.05, -0.05, 0.0]}, "with_spin_orbit": {"sizes_of_spin_moments_μB": {"Ir": 0.13, "Os": 0.58}}, "without_it_on_the_same_k_points": {"sizes_of_spin_moments_μB": {"Ir": 0.35, "Os": 0.63}}, "list_of_orders": [{"order": "the ground state's order (spins opposed in all of the Ir–Ir pairs at 3.47 Å, half of the Ir–Os pairs at 3.53 Å, all of the Os–Os pairs at 3.60 Å, none at 6.08 Å and none of the Ir–Ir pairs at 6.15 Å)", "energy_meV_per_magnetic_atom": -42}, {"order": "spins opposed in all of the Ir–Ir pairs at 3.47 Å, half of the Ir–Os pairs at 3.53 Å, all of the Os–Os pairs at 3.60 Å, all at 6.08 Å and all of the Ir–Ir pairs at 6.15 Å (0.2 μB on Ir)", "energy_meV_per_magnetic_atom": -39}, {"order": "spins opposed in all of the Os–Os pairs at 3.60 Å and none at 6.08 Å (no moment on Ir)", "energy_meV_per_magnetic_atom": -34}, {"order": "no moments", "energy_meV_per_magnetic_atom": 0}]}, "ground_state": {"method": "r²SCAN", "program": "The DFT code, and the DFT code for spin–orbit coupling, in r²SCAN's locally collinear form", "energy_above_hull_meV_per_atom": 69}, "notes_on_the_results": {"notes": ["By their coarse meshes of k-points, the list's energies can be several meV off.", "Spins are opposed in all of the Ir–Ir pairs at 3.47 Å and in half of the Ir–Os pairs at 3.53 Å. The spins form (111) layers 1.1 Å apart, two up and two down. The pairs that O bridges at over 140° are Os–O–Os at 3.60 Å (150°), all opposed.", "This is the lowest state found from 20 collinear starts. The list's distances and energies, per Ir or Os atom, are from rougher runs with fewer k-points, on one structure close to the final one. With the two compared states relaxed and with the full k-points, this state lies 26 meV per Ir or Os atom below the state without moments. The list leaves out further states, from −4.1 up.", "Spin–orbit coupling takes the ground state's density of states at the Fermi level from 0.29 to 0.38 per eV per atom.", "The run with the coupling was started afresh, and also from larger moments. The starts ended within 0.1 meV per atom of each other, and the first is given.", "With spin–orbit coupling, Ir's spin density can point many ways within each atom, and r²SCAN has no unique form for that. The run with it takes the locally collinear form, which follows the spin's direction at each point. The gap and Ir's spin can depend strongly on that choice, and on the code. The projected form, which is the DFT code's default and takes only the spin along one axis, tends to give narrower gaps, and the multicollinear form wider ones. None is known to be the most accurate.", "The integral of the spin density's size, whatever its direction, is 1.38 μB per formula unit with the coupling and 1.87 without it."]}}